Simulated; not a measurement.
{"material": "amorphous SiO₂/largely crystalline HfO₂ with an oxide layer of 50% Ge and 50% Zr", "family": "dipole layers between amorphous silica and largely crystalline hafnia", "design": {"dopant": "Ge", "codopant": "Zr", "share": 50}, "added_cations_1e14_per_cm2": {"Ge": 3.63, "Zr": 3.63}, "method": "Learned potentials made this structure. NEP89 quenched the two films, and PET-MAD relaxed them, and then, with every mass set to 25 u, melted the middle of the stack at 5000 K, held it at 3200 K for 4.5 ps, cooled it to 1400 K in 9 ps and then to 100 K, and relaxed it. r²SCAN at 500 eV (PAW, Γ point, dipole correction) then relaxed it for up to 12 steps, towards 0.12 eV/Å. Atoms tagged 0 stayed where the potentials put them, and those tagged 2 moved as one body. The undoped stacks' and crystalline oxides' values were calculated beforehand in the DFT code, with the same PAW files. A threshold shift is the vacuum step of a blank, which is the same stack with a layer of HfO₂, less this stack's.", "check_against_measurements": "This method missed its check: for six elements, differences between mean shifts were 0.32 V off, where 0.25 was allowed and predicting no change gives 0.44. That supports a large change's direction, and not its size. The other quantities are unchecked. No measured shift was compared for Ge. No measured shift was compared for Zr.", "limits": "There is no silicon channel, gate metal or fixed charge, and the layer was put at the interface by hand. The potentials have no explicit long-range electrostatics. PET-MAD's energies favour large dipoles more than r²SCAN's do, so it probably exaggerates differences between layers. The slab's free faces can set its gap. The melt's height is fixed by an assumed volume for each oxide, which the added thickness mostly repeats.", "note": "This is one small glass. Its step scatters from glass to glass by 0.6 to 1.2 V, depending on the layer, so only the mean of many is a prediction. A state's shares are as the DFT code divides it among the atoms, and another division would give other shares.", "zero_of_the_shifts": "The blank only adds HfO₂ to HfO₂, which should shift nothing, yet its vacuum step lies 0.26 ± 0.05 V from that of the stack with no layer, for an unknown cause. So the zero of these shifts is unsure by about that much, and those from the blank were mostly more negative than the measured ones. This layer's mean shift is negative from the blank and positive from the stack with no layer, so the calculation doesn't show which way it moves a threshold.", "threshold_shift_of_all_cells_V": {"mean": -0.046, "standard_error": 0.062, "cells": 127, "mean_from_the_stack_with_no_layer": 0.218}, "r2SCAN": {"vacuum_step_hafnia_less_silica_eV": -1.344, "slab_gap_eV": 3.765, "highest_filled_state_shares": {"O": 0.95, "Si": 0.0, "Hf": 0.05, "Ge": 0.0, "Zr": 0.0}, "lowest_empty_state_shares": {"O": 0.45, "Si": 0.02, "Hf": 0.31, "Ge": 0.11, "Zr": 0.12}, "threshold_shift_V": 0.006, "largest_force_left_eV_per_angstrom": 0.104, "dopants": {"Ge": {"effective_coordination_number": 4.17, "oxygen_bond_angstrom": 1.766, "share_of_its_oxygens_on_Si": 0.24, "share_of_its_oxygens_on_Hf": 0.65}, "Zr": {"effective_coordination_number": 5.15, "oxygen_bond_angstrom": 2.066, "share_of_its_oxygens_on_Si": 0.5, "share_of_its_oxygens_on_Hf": 0.55}}, "Si_O_Si_bridges": 39, "oxygens_on_one_Si": 18, "O_O_bonds": 0}, "structure_from_the_learned_potentials": {"cell_angstrom": [10.5, 10.5, 30.0], "elements": "O Si O O O O Si O O O Si O O O Si O O Si O Si O Si O O O Si O Si Si O Si Si O O O O Si O O O O O Si O O O O O Si Si Si Si O O O O O O O O Si O O Si Si Si O O Si O Si O Hf O O O Hf Hf Hf O O O Hf Hf O O O Hf Hf O O Hf O O O O Hf O O Hf Hf Hf O O O O O O Hf O Hf O O O O O Hf O Hf Hf O Hf O Hf O O O O O O Hf O Hf O O O O O Hf Hf O O O O Ge Ge O Zr O Ge Zr O O O O O Zr O O O O O Ge Zr O O O O", "tags": "101011110110010110111010100010111101110000100001001010100100000101101100222222211122122112121111122112221122211121212121212121212211221212111211111111111111111111111111", "positions_angstrom": [[6.333, 9.532, 14.297], [9.276, 6.598, 9.136], [1.09, 10.069, 10.197], [2.996, 5.014, 5.419], [6.985, 1.543, 11.607], [10.043, 8.389, 11.558], [8.095, 0.486, 17.612], [0.049, 0.228, 12.551], [1.563, 6.036, 7.15], [8.678, 6.371, 10.628], [10.305, 9.928, 11.161], [9.256, 2.443, 7.704], [2.486, 1.594, 9.143], [7.697, 7.874, 12.693], [8.118, 1.306, 7.592], [8.973, 0.066, 10.52], [6.35, 4.021, 12.223], [5.619, 5.34, 8.69], [3.254, 0.483, 11.478], [2.576, 0.22, 10.042], [8.269, 4.308, 15.931], [3.418, 9.474, 7.673], [2.296, 2.406, 14.144], [8.483, 7.932, 8.618], [5.212, 9.193, 16.828], [4.455, 5.193, 6.122], [5.246, 6.572, 5.76], [1.819, 4.564, 6.486], [7.644, 8.543, 14.177], [4.248, 5.209, 7.78], [5.051, 9.351, 15.234], [0.188, 3.308, 10.548], [10.327, 3.744, 13.757], [9.159, 2.696, 10.551], [0.328, 7.123, 9.082], [4.91, 2.164, 13.36], [10.349, 10.247, 14.065], [0.299, 4.719, 11.362], [0.644, 3.569, 8.991], [4.739, 2.2, 7.836], [10.146, 8.079, 6.708], [4.772, 8.794, 7.097], [8.998, 7.221, 11.972], [6.522, 4.073, 8.171], [7.016, 1.912, 6.559], [3.622, 9.763, 9.276], [6.17, 6.789, 8.218], [4.026, 8.15, 14.733], [5.922, 2.996, 7.08], [5.887, 7.631, 6.844], [8.109, 1.438, 10.437], [8.675, 8.676, 7.192], [1.103, 9.275, 14.42], [8.685, 10.321, 7.241], [1.189, 2.358, 11.354], [0.257, 4.085, 6.383], [2.465, 3.141, 7.008], [2.324, 7.196, 16.192], [2.119, 8.528, 7.526], [7.323, 1.287, 9.007], [10.026, 3.853, 7.837], [3.101, 0.407, 6.94], [5.366, 3.873, 5.82], [5.03, 4.829, 11.698], [0.922, 7.451, 7.589], [6.425, 2.506, 12.786], [4.536, 5.774, 12.933], [9.201, 5.213, 8.237], [0.279, 5.089, 12.941], [5.423, 5.494, 10.279], [3.167, 1.871, 7.688], [7.318, 8.254, 6.354], [9.722, 2.415, 23.051], [8.367, 9.419, 24.512], [3.116, 5.915, 24.522], [8.367, 5.915, 24.513], [9.735, 5.914, 23.045], [7.065, 4.163, 24.151], [9.734, 9.416, 23.043], [9.408, 5.913, 20.927], [1.318, 7.509, 19.246], [4.139, 6.069, 20.887], [1.82, 7.665, 24.152], [7.072, 7.666, 24.143], [1.742, 3.319, 19.444], [8.308, 0.679, 22.561], [5.917, 2.417, 24.58], [2.403, 9.199, 15.79], [8.178, 7.517, 20.422], [3.058, 4.158, 22.571], [3.931, 0.098, 15.18], [1.812, 0.667, 24.159], [0.675, 3.406, 16.382], [4.224, 4.234, 18.604], [3.541, 4.444, 15.663], [9.244, 0.509, 18.804], [5.463, 2.463, 19.229], [0.664, 2.415, 24.581], [5.587, 4.163, 22.767], [5.379, 5.86, 19.346], [2.514, 3.877, 17.666], [4.482, 5.916, 23.049], [0.339, 4.163, 22.768], [5.927, 5.92, 24.571], [10.038, 6.837, 16.604], [9.638, 2.31, 20.924], [3.071, 7.668, 22.567], [5.586, 0.669, 22.767], [4.47, 2.417, 23.058], [4.295, 2.239, 20.841], [3.013, 0.641, 20.453], [6.86, 5.939, 20.736], [5.928, 9.414, 24.573], [6.944, 9.387, 20.35], [5.597, 7.667, 22.755], [1.152, 0.902, 19.441], [7.065, 0.668, 24.15], [2.967, 2.071, 16.948], [4.482, 9.417, 23.051], [8.166, 7.544, 17.232], [3.108, 2.418, 24.54], [0.299, 9.469, 19.364], [8.309, 4.156, 22.563], [8.166, 4.318, 20.311], [0.675, 5.919, 24.576], [4.253, 9.398, 20.811], [3.116, 9.418, 24.523], [7.458, 2.37, 14.024], [0.338, 0.67, 22.768], [3.057, 0.679, 22.572], [2.952, 7.733, 20.48], [7.509, 7.442, 15.34], [1.814, 4.162, 24.158], [8.359, 2.417, 24.531], [1.189, 5.399, 17.786], [0.349, 7.666, 22.758], [6.58, 4.16, 18.997], [8.322, 7.668, 22.558], [8.018, 0.588, 20.524], [9.717, 4.776, 17.199], [9.484, 9.489, 20.964], [0.674, 9.413, 24.574], [1.698, 5.616, 13.544], [9.682, 6.262, 13.093], [0.668, 2.655, 14.822], [7.438, 2.822, 15.702], [8.504, 5.757, 18.437], [4.079, 2.288, 15.39], [9.524, 3.446, 18.759], [0.262, 2.445, 19.568], [3.344, 6.072, 14.498], [7.955, 9.536, 17.006], [6.763, 0.805, 18.552], [1.147, 9.142, 17.378], [6.646, 7.475, 18.65], [0.003, 1.063, 15.002], [5.42, 9.324, 18.876], [9.291, 8.189, 18.845], [7.036, 2.364, 20.582], [3.834, 3.798, 11.346], [1.787, 9.442, 20.73], [4.158, 7.638, 18.864], [1.081, 7.162, 17.492], [2.974, 2.27, 12.18], [8.393, 1.647, 16.569], [8.962, 9.489, 14.322], [5.82, 2.625, 16.353], [4.254, 0.588, 18.875]]}, "structure_after_r2SCAN": {"cell_angstrom": [10.5, 10.5, 30.0], "elements": "O Si O O O O Si O O O Si O O O Si O O Si O Si O Si O O O Si O Si Si O Si Si O O O O Si O O O O O Si O O O O O Si Si Si Si O O O O O O O O Si O O Si Si Si O O Si O Si O Hf O O O Hf Hf Hf O O O Hf Hf O O O Hf Hf O O Hf O O O O Hf O O Hf Hf Hf O O O O O O Hf O Hf O O O O O Hf O Hf Hf O Hf O Hf O O O O O O Hf O Hf O O O O O Hf Hf O O O O Ge Ge O Zr O Ge Zr O O O O O Zr O O O O O Ge Zr O O O O", "tags": "101011110110010110111010100010111101110000100001001010100100000101101100222222211122122112121111122112221122211121212121212121212211221212111211111111111111111111111111", "positions_angstrom": [[6.452, 9.494, 14.332], [9.276, 6.598, 9.136], [1.103, 10.061, 10.184], [2.996, 5.014, 5.419], [7.032, 1.51, 11.624], [10.087, 8.364, 11.55], [8.264, 0.443, 17.628], [0.084, 0.202, 12.544], [1.563, 6.036, 7.15], [8.704, 6.356, 10.634], [10.327, 9.907, 11.154], [9.256, 2.443, 7.704], [2.486, 1.594, 9.143], [7.766, 7.828, 12.718], [8.118, 1.306, 7.592], [8.993, 0.037, 10.507], [6.408, 3.991, 12.216], [5.619, 5.34, 8.69], [3.267, 0.472, 11.479], [2.581, 0.221, 10.044], [8.361, 4.272, 15.987], [3.418, 9.474, 7.673], [2.38, 2.345, 14.175], [8.483, 7.932, 8.618], [5.417, 9.13, 16.872], [4.455, 5.193, 6.122], [5.246, 6.572, 5.76], [1.819, 4.564, 6.486], [7.749, 8.491, 14.204], [4.248, 5.209, 7.78], [5.188, 9.286, 15.292], [0.213, 3.289, 10.552], [10.393, 3.698, 13.771], [9.19, 2.663, 10.556], [0.328, 7.123, 9.082], [4.976, 2.134, 13.37], [10.444, 10.207, 14.06], [0.326, 4.695, 11.368], [0.644, 3.569, 8.991], [4.739, 2.2, 7.836], [10.146, 8.079, 6.708], [4.772, 8.794, 7.097], [9.06, 7.189, 11.98], [6.522, 4.073, 8.171], [7.016, 1.912, 6.559], [3.622, 9.763, 9.276], [6.17, 6.789, 8.218], [4.16, 8.091, 14.791], [5.922, 2.996, 7.08], [5.887, 7.631, 6.844], [8.133, 1.412, 10.436], [8.675, 8.676, 7.192], [1.225, 9.259, 14.392], [8.685, 10.321, 7.241], [1.234, 2.354, 11.359], [0.257, 4.085, 6.383], [2.465, 3.141, 7.008], [2.423, 7.142, 16.172], [2.119, 8.528, 7.526], [7.323, 1.287, 9.007], [10.026, 3.853, 7.837], [3.101, 0.407, 6.94], [5.366, 3.873, 5.82], [5.087, 4.8, 11.7], [0.922, 7.451, 7.589], [6.488, 2.482, 12.8], [4.612, 5.745, 12.941], [9.201, 5.213, 8.237], [0.343, 5.045, 12.952], [5.45, 5.486, 10.281], [3.167, 1.871, 7.688], [7.318, 8.254, 6.354], [9.906, 2.335, 23.079], [8.551, 9.339, 24.539], [3.3, 5.835, 24.549], [8.551, 5.834, 24.541], [9.919, 5.834, 23.072], [7.249, 4.082, 24.178], [9.919, 9.336, 23.07], [9.594, 5.838, 20.952], [1.494, 7.45, 19.24], [4.322, 5.993, 20.908], [2.004, 7.584, 24.179], [7.256, 7.585, 24.17], [1.898, 3.291, 19.462], [8.492, 0.599, 22.589], [6.101, 2.337, 24.607], [2.509, 9.151, 15.777], [8.369, 7.431, 20.439], [3.243, 4.077, 22.598], [4.06, 0.03, 15.244], [1.996, 0.587, 24.186], [0.786, 3.351, 16.397], [4.393, 4.172, 18.606], [3.671, 4.394, 15.672], [9.422, 0.464, 18.814], [5.643, 2.391, 19.255], [0.848, 2.335, 24.608], [5.772, 4.083, 22.794], [5.552, 5.79, 19.37], [2.672, 3.839, 17.686], [4.666, 5.835, 23.076], [0.523, 4.082, 22.796], [6.111, 5.84, 24.599], [10.166, 6.782, 16.613], [9.82, 2.236, 20.952], [3.255, 7.587, 22.595], [5.77, 0.589, 22.794], [4.654, 2.336, 23.086], [4.472, 2.16, 20.861], [3.201, 0.555, 20.486], [7.038, 5.871, 20.753], [6.112, 9.334, 24.6], [7.125, 9.319, 20.377], [5.781, 7.587, 22.782], [1.332, 0.85, 19.493], [7.249, 0.588, 24.178], [3.081, 2.03, 16.967], [4.666, 9.337, 23.078], [8.311, 7.507, 17.256], [3.292, 2.338, 24.567], [0.473, 9.416, 19.374], [8.493, 4.076, 22.59], [8.337, 4.247, 20.346], [0.859, 5.839, 24.603], [4.431, 9.315, 20.838], [3.3, 9.338, 24.55], [7.526, 2.364, 14.038], [0.522, 0.589, 22.795], [3.241, 0.599, 22.6], [3.12, 7.65, 20.502], [7.627, 7.391, 15.369], [1.998, 4.082, 24.185], [8.543, 2.337, 24.558], [1.332, 5.344, 17.787], [0.533, 7.586, 22.786], [6.753, 4.085, 19.034], [8.506, 7.587, 22.585], [8.2, 0.513, 20.554], [9.846, 4.724, 17.228], [9.676, 9.42, 20.983], [0.858, 9.332, 24.602], [1.779, 5.523, 13.558], [9.771, 6.244, 13.096], [0.75, 2.615, 14.835], [7.538, 2.79, 15.724], [8.666, 5.708, 18.486], [4.187, 2.226, 15.41], [9.697, 3.391, 18.79], [0.438, 2.39, 19.594], [3.43, 6.009, 14.51], [8.163, 9.494, 17.009], [6.933, 0.727, 18.575], [1.28, 9.099, 17.37], [6.811, 7.413, 18.672], [0.084, 1.021, 15.002], [5.593, 9.251, 18.917], [9.46, 8.142, 18.859], [7.211, 2.279, 20.607], [3.891, 3.768, 11.354], [1.969, 9.361, 20.734], [4.32, 7.566, 18.887], [1.21, 7.105, 17.496], [3.015, 2.252, 12.193], [8.508, 1.619, 16.584], [9.083, 9.414, 14.336], [5.925, 2.566, 16.381], [4.417, 0.51, 18.896]]}, "run_times": ["melt and quench of 2 cells with the learned potential PET-MAD, 64 runs (168 atoms): 2,109 to 6,136 s each on 4 vCPUs (AMD EPYC, Intel Xeon).", "r²SCAN relaxation, 128 runs (168 atoms): 109 to 1,569 s each on 16 vCPUs (AMD EPYC, Intel Xeon).", "HSE06 single point, 4 runs (168 atoms): 424 to 1,477 s each on 16 vCPUs (AMD EPYC, Intel Xeon)."]}